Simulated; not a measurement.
{"formula": "ZnIn8Sn2", "space_group": "C2/m", "property": "relaxed structure and formation energy", "method": {"name": "r²SCAN", "program": "dft", "known_error": "On alloys and other crystals with few anions or none in our tests, it missed measured formation enthalpies by 0.05 eV per atom and volumes by 1.5% on average. Its competing phases and elements may have used any of our builds. Put on one zero, their energies agreed within 0.13 meV per atom in nine of ten, but about one magnetic run in fifty ended in another state."}, "notes": ["DFT took every step of the relaxation. No distortion of lower symmetry was looked for, except any that an order of spins or orbitals brings, so the crystal may be unstable against one.", "The hull is built from a list of measured and predicted phases of these elements, in the same method. Most of those were relaxed by a learned potential and then loosely by DFT, which in a few left the potential's cell as it was.", "The states at the Fermi level are averaged over about 0.1 eV.", "A label such as In1 counts that element's sites, in the structure's order.", "The formation energy is relative to hcp Zn, tetragonal In and grey Sn.", "Our list of phases has no other structure of this formula, so none was compared.", "r²SCAN puts grey tin, the reference for Sn, about 0.1 eV per atom too far below white tin, the metal (against the real difference in Mehl et al., arXiv:2010.07168). So a metal's formation energy can be about 0.1 eV too high for each Sn atom, as our fit to measured intermetallics also finds, with a wide scatter. That changes its energy above the hull only where elemental Sn is a competing phase."], "caution": "Some of these results are doubtful; see the notes after them.", "values": {"formation_energy_eV_per_atom": 0.071, "energy_above_hull_meV_per_atom": 85, "cohesive_energy_eV_per_atom": 2.4, "band_gap_eV": 0.0, "states_at_fermi_level_per_eV_per_atom": 0.39, "unenhanced_sommerfeld_coefficient_mJ_per_K2_per_mol_of_atoms": 0.92, "density_g_per_cm3": 7.16, "volume_Å3_per_atom": 25.74, "magnetic_order": "none", "formation_energy_with_spin_orbit_eV_per_atom": 0.072, "band_gap_with_spin_orbit_eV": 0.0, "states_at_fermi_level_with_spin_orbit_per_eV_per_atom": 0.39, "dimensions_of_bonding": 3, "is_polar": false, "nearest_neighbours_Å": {"Zn–In": 2.82, "In–Sn": 3.11}, "neighbours": {"Zn": "8 In (2 at 2.82, 2 at 2.86 and 4 at 3.37 Å)", "In1": "1 Zn at 2.82 Å, 9 In at 3.15 to 3.69 Å and 2 Sn at 3.41 Å", "In2": "1 Zn at 2.86 Å, 6 In at 3.15 to 3.41 Å and 3 Sn (1 at 3.17 and 2 at 3.43 Å)", "In3": "3 Sn (1 at 3.11 and 2 at 3.34 Å) and 9 In at 3.16 to 3.67 Å", "In4": "2 Sn at 3.14 and 3.16 Å, 8 In at 3.16 to 3.69 Å and 2 Zn at 3.37 Å", "Sn": "10 In at 3.11 to 3.43 Å"}, "shortest_distances_of_other_pairs_Å": {"Zn–Sn": 3.61}, "lowest_mixture_of_other_formulas": [{"formula": "In", "space_group": "Cmce", "share_of_atoms": 0.727, "formation_energy_eV_per_atom": -0.019, "lies_below_the_elements_reference": true, "structure_is_by_analogy": true}, {"formula": "Sn", "share_of_atoms": 0.182}, {"formula": "Zn", "share_of_atoms": 0.091}], "energy_above_that_mixture_meV_per_atom": 85, "lower_form_from_a_second_start": {"space_group": "C2/m", "cell": {"a": 18.463, "b": 4.282, "c": 7.323, "beta": 92.53}, "sites": [["Zn", "2a", 0, 0, 0], ["In", "4i", 0.0788, 0, 0.3989], ["In", "4i", 0.1475, 0, 0.9808], ["In", "4i", 0.3212, 0, 0.3732], ["In", "4i", 0.4716, 0, 0.2339], ["Sn", "4i", 0.2871, 0, 0.7676]]}}, "structure": {"cell": {"a": 15.879, "b": 5.376, "c": 6.88, "beta": 105.33}, "sites": [["Zn", "2a", 0, 0, 0], ["In", "4i", 0.0851, 0, 0.4161], ["In", "4i", 0.1609, 0, 0.8877], ["In", "4i", 0.2759, 0, 0.3437], ["In", "4i", 0.4622, 0, 0.2598], ["Sn", "4i", 0.3489, 0, 0.8097]], "relaxed_in": "r²SCAN", "before_relaxation": {"source": "a calculated one from the Alexandria database", "space_group": "C2/m", "cell": {"a": 17.37, "b": 5.237, "c": 6.451, "beta": 96.75}, "sites": [["Zn", "2a", 0, 0, 0], ["In", "4i", 0.0882, 0, 0.4159], ["In", "4i", 0.157, 0, 0.8916], ["In", "4i", 0.2792, 0, 0.3374], ["In", "4i", 0.4716, 0, 0.247], ["Sn", "4i", 0.34, 0, 0.8209]]}}, "notes_on_the_results": {"notes": ["The values with spin–orbit coupling rest on a further run, with no atom moved. All the others leave it out. The coupling's change in the states at the Fermi level is only rough, above all near a band's edge, since its tetrahedra aren't corrected for the bands' curvature.", "In a separate calculation of its elastic constants at 0 K, a strain lowered the structure's energy, so it came out mechanically unstable. These values are for it undistorted.", "Started from a learned potential's guess instead, DFT relaxes the crystal into another form, with space group C2/m and 26.29 Å³ per atom, which is 31 meV per atom lower, and which the energy above the hull doesn't count.", "Neighbours in that form: Zn has 8 In (2 at 2.73, 4 at 2.81 and 2 at 3.21 Å). In1 has 8 In at 3.12 to 3.59 Å, 1 Zn at 3.21 Å and 2 Sn at 3.53 Å. In2 has 1 Zn at 2.73 Å, 3 Sn (2 at 3.04 and 1 at 3.07 Å) and 5 In (1 at 3.37, 2 at 3.40 and 2 at 3.43 Å). In3 has 3 Sn (1 at 2.98 and 2 at 3.08 Å) and 5 In (1 at 3.00, 2 at 3.24 and 2 at 3.43 Å). In4 has 2 Zn at 2.81 Å and 8 In at 3.00 to 3.63 Å. Sn has 8 In (6 at 2.98 to 3.08 and 2 at 3.53 Å).", "The other values and the later notes are of the crystal, and not of that form.", "No moments survive from a start with parallel spins."]}, "run_times": {"relaxation_and_ground_state": ["The learned potential PET-MAD, first guess at the structure, which DFT may not use (11 atoms): 15 s on 4 vCPUs (AMD EPYC).", "r²SCAN single point, 4 runs (11 atoms): from 14 s (120 k-points, light settings) to 19 s (36 k-points, spin-polarised) on 4 vCPUs (AMD EPYC), summing to 65 s.", "r²SCAN single point, 3 runs (11 atoms): from 9 s (120 k-points, spin-polarised, light settings) to 14 s (360 k-points) on 16 vCPUs (AMD EPYC), summing to 32 s.", "r²SCAN relaxation, 5 runs (11 atoms): from 14 s (60 k-points, 8 steps) to 31 s (360 k-points, 7 steps) on 16 vCPUs (AMD EPYC), summing to 99 s.", "r²SCAN single point with band energies (11 atoms, 200 k-points, bands at 222 k-points): 16 s on 16 vCPUs (AMD EPYC).", "r²SCAN single point with density of states (11 atoms, 72 k-points, 576-point k-mesh for the density of states): 10 s on 16 vCPUs (AMD EPYC).", "r²SCAN+SOC single point with density of states (11 atoms, 72 k-points, 576-point k-mesh for the density of states): 38 s on 16 vCPUs (AMD EPYC).", "Together these used 57 vCPU-minutes."]}}